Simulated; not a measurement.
{"formula": "BaAg2ZnF6", "space_group": "P2_1/c", "property": "electric field gradients and quadrupole couplings", "method": {"name": "r²SCAN", "program": "dft", "known_error": "In our tests on 74 crystals, 83 quadrupole couplings of various elements lay typically 10% from the measured ones, and within 25% four times in five, though small ones can be far off."}, "notes": ["The gradients are for atoms at rest. Vzz is the tensor's principal value of largest size. A coupling is the size of eQVzz/h, for the isotope's tabulated quadrupole moment Q (Stone, IAEA, INDC(NDS)-0833, 2021). A site's number counts its element's sites in the structure's order.", "The remaining notes are on the crystal's structure and ground state.", "r²SCAN puts Cu's and Ag's filled d levels too high, so such a compound's gap is typically 1 to 2 eV too narrow, and can close."], "values": {"sites": {"Ag": {"Vzz_1e21_V_per_m2": -5.97, "asymmetry": 0.44}, "Ba": {"Vzz_1e21_V_per_m2": -14.4, "asymmetry": 0.55, "isotope": "137Ba", "quadrupole_coupling_size_MHz": 82.2, "highest_NQR_line_MHz": 43.2}, "Zn": {"Vzz_1e21_V_per_m2": -3.13, "asymmetry": 0.49, "Vzz_axis": "towards a neighbouring F", "isotope": "67Zn", "quadrupole_coupling_size_MHz": 9.22, "highest_NQR_line_MHz": 2.65}, "F1": {"Vzz_1e21_V_per_m2": -4.2, "asymmetry": 0.32}, "F2": {"Vzz_1e21_V_per_m2": 4.15, "asymmetry": 0.42}, "F3": {"Vzz_1e21_V_per_m2": 4.97, "asymmetry": 0.48}}}, "structure": {"cell": {"a": 5.842, "b": 6.276, "c": 10.289, "beta": 125.13}, "sites": [["Ag", "4e", 0.2511, 0.0465, 0.7372], ["Ba", "2a", 0, 0, 0], ["Zn", "2d", 0.5, 0, 0.5], ["F", "4e", 0.1576, 0.1099, 0.2863], ["F", "4e", 0.2487, 0.6525, 0.0383], ["F", "4e", 0.4526, 0.2345, 0.1038]], "relaxed_in": "r²SCAN", "starting_structure": "a calculated one from the Alexandria database"}, "ground_state": {"method": "r²SCAN", "program": "dft", "energy_above_hull_meV_per_atom": 77, "magnetic_order": "none"}, "run_times": {"this_property": ["r²SCAN single point with electric field gradients (20 atoms, 126 k-points): 12 s on 16 vCPUs (AMD EPYC)."]}}